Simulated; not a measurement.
{"formula": "Ti3GeO8", "space_group": "C222", "property": "elastic stiffness", "method": {"name": "r²SCAN, from the stresses under strains of about 1% with the atoms relaxed, at 0 K", "program": "dft", "known_error": "In our tests of r²SCAN on semiconductors and insulators without moments, the bulk modulus was typically 6% from the measured one (167 crystals), and the shear modulus 4%, mostly too high (57)."}, "notes": ["The constants are the independent ones, in Voigt's notation, with x along a and y in the plane of a and b.", "The first three moduli are a polycrystal's, as Hill's means of Reuss's and Voigt's bounds, and they give the sound speeds and the Debye temperature. The hydrostatic bulk modulus is a single crystal's, in the limit of zero pressure. The minimum conductivity is Cahill's estimate of what vibrations alone would carry in the same solid fully disordered, at high temperature, and isn't the crystal's.", "An elastically stable crystal can still have unstable vibrations.", "The remaining notes are on the crystal's structure and ground state.", "The gap in r²SCAN is typically 20 to 30% too narrow, by our tests."], "values": {"bulk_modulus_GPa": 200, "shear_modulus_GPa": 68.6, "young_modulus_GPa": 185, "poisson_ratio": 0.35, "elastically_stable": true, "elastic_constants_GPa": {"C11": 321, "C12": 150, "C13": 185, "C22": 233, "C23": 150, "C33": 321, "C44": 56.4, "C55": 112, "C66": 57.4}, "density_g_per_cm3": 4.26, "hydrostatic_bulk_modulus_GPa": 196, "bulk_modulus_bounds_GPa": [196, 205], "shear_modulus_bounds_GPa": [66.0, 71.1], "universal_anisotropy_index": 0.43, "bulk_over_shear_modulus": 2.92, "young_moduli_along_x_y_z_GPa": [189, 144, 190], "linear_compressibilities_along_x_y_z_per_TPa": [1.14, 2.83, 1.14], "longitudinal_sound_speed_km_per_s": 8.28, "transverse_sound_speed_km_per_s": 4.01, "mean_sound_speed_km_per_s": 4.51, "debye_temperature_K": 600, "minimum_lattice_thermal_conductivity_W_per_m_K": 1.8}, "structure": {"cell": {"a": 5.296, "b": 9.565, "c": 5.297}, "sites": [["Ti", "2a", 0, 0, 0], ["Ti", "4k", 0.25, 0.25, 0.7498], ["Ge", "2c", 0.5, 0, 0.5], ["O", "4g", 0, 0.2047, 0], ["O", "4h", 0, 0.301, 0.5], ["O", "8l", 0.2472, 0.4593, 0.7456]], "relaxed_in": "r²SCAN", "starting_structure": "a calculated one from the Alexandria database"}, "ground_state": {"method": "r²SCAN", "program": "dft", "energy_above_hull_meV_per_atom": 30, "magnetic_order": "none"}, "run_times": {"this_property": ["r²SCAN relaxation in a fixed cell for the elastic constants, 7 runs (12 atoms, 144 k-points): from 13 s (3 steps) to 1.7 min (7 steps) on 4 vCPUs, summing to 5.5 min."]}}